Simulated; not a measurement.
{"formula": "Zn2SnSiAs4", "space_group": "I-4", "property": "core-level binding energy in X-ray photoemission", "of": {"line": "Sn 3d5/2"}, "method": {"name": "HSE06 without the valence electrons' spin–orbit coupling, with a core electron taken out of one atom in a supercell of 64 atoms, and the valence electrons relaxed (ΔSCF)", "program": "dft", "known_error": "In our tests without moments, this calculation in HSE06 put 15 measured lines of elements past Ti too low by 0.4 to 2.8 eV, so only differences between one element's crystals should be set against measurements."}, "notes": ["The hole leaves the supercell charged. The DFT code adds 0.15 eV for its periodic images, with the electrons' permittivity of 12.1 to 12.2 that it gives in r²SCAN.", "Counted from the valence band's top, an energy tells as much of that top as of the atom's charge, and a spectrum that is counted from the Fermi level would lie higher.", "The energies are the calculation's own, with no measured line to set their scale. In the supercell, the DFT code's search for a lower state of the electrons was off. Satellites, vibrations and surfaces are left out."], "values": {"binding_energy_from_the_valence_band_top_eV": 482.66, "counted_from": "the valence band's top"}, "structure": {"cell": {"a": 5.733, "c": 11.356}, "sites": [["Zn", "2a", 0, 0, 0], ["Zn", "2c", 0, 0.5, 0.25], ["Sn", "2b", 0, 0, 0.5], ["Si", "2d", 0, 0.5, 0.75], ["As", "8g", 0.2297, 0.2454, 0.8672]], "relaxed_in": "r²SCAN", "starting_structure": "a calculated one from the Open Quantum Materials Database"}, "ground_state": {"method": "r²SCAN", "program": "dft", "energy_above_hull_meV_per_atom": 7, "magnetic_order": "none"}, "notes_on_the_results": {"notes": ["The same calculation in plain r²SCAN gives 485.33 eV. Part of that difference is the core's own, and alike in all of the element's crystals.", "The remaining notes are on the crystal's structure and ground state.", "At its size, the gap in r²SCAN is typically 20 to 40% too narrow, by our tests, and can be under half the real one."]}, "run_times": {"this_property": ["HSE06 single point (8 atoms, 72 k-points): 42 s on 16 vCPUs (AMD EPYC).", "r²SCAN DFPT permittivity and Born charges with their ground state (8 atoms, 200 k-points, further k-points of its own for the field's response): 54 s on 16 vCPUs (AMD EPYC).", "pydefect, image-charge correction: 1 s on 4 vCPUs (Intel Xeon).", "HSE06 ΔSCF core-level binding energy from a ground state and a spin-polarised core-hole run (64 atoms, 9 k-points): 35 min on 32 vCPUs (Intel Xeon).", "r²SCAN single point (8 atoms, 72 k-points): 11 s on 4 vCPUs (AMD EPYC).", "r²SCAN ΔSCF core-level binding energy from a ground state and a spin-polarised core-hole run (64 atoms, 9 k-points): 1.9 min on 16 vCPUs (AMD EPYC).", "Together these used 20 vCPU-hours."]}}